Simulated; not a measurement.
{"formula": "Ga2AsP", "space_group": "I-42d", "property": "point defect", "of": {"defect": "P on As's site"}, "method": {"name": "r²SCAN supercell at one k-point, searched from several starting structures in PBEsol, corrected for its size, and set against HSE06's band edges", "program": "VASP 6.6.1, with our DFT code for the band edges and the permittivity, and pydefect 0.10.1 for the correction"}, "notes": ["Charges from +2 to −2 were calculated, in a supercell of 48 atoms whose images lie 10.4 Å apart. There, at one mean-value k-point, away from Γ, VASP relaxed 17 defect structures with PBEsol, and then, with r²SCAN, the best at each charge that the defect held. A relaxation stops, often at its first step in the second functional, once it is predicted to gain under 4 meV more in the first or 8 meV in the second, and that gain is counted. One that runs out of steps may have up to 50 meV left. The size correction (after Kumagai and Oba) uses a static permittivity of 12.3 to 12.4 by axis.", "An electron that might trap itself beside it wasn't sought. Only the nearest neighbours are listed, so longer bonds may be left out.", "The remaining notes are on the crystal's structure and ground state.", "The gap in r²SCAN is typically 20 to 30% too narrow, by our tests."], "caution": "Some of these results are doubtful; see the notes after them.", "values": {"host_band_gap_eV": 2.05, "stable_charges": [0], "transition_levels": [], "formation_energy_with_fermi_level_at_valence_band_top_eV": {"0": -0.02}, "formation_energy_with_fermi_level_in_mid_gap_eV": -0.02, "growth_for_these_energies": {"favours_the_defect": "most", "chemical_potentials_from_elements_at_0_K_eV": {"P": -0.14, "As": 0.0}, "in_equilibrium_with": ["solid GaAs from the Materials Project", "solid GaP from the Materials Project"]}}, "structure": {"cell": {"a": 5.558, "c": 11.104}, "sites": [["Ga", "8d", 0.2621, 0.25, 0.125], ["As", "4a", 0, 0, 0], ["P", "4b", 0, 0, 0.5]], "relaxed_in": "r²SCAN", "starting_structure": "a calculated one from the Alexandria database"}, "ground_state": {"method": "r²SCAN", "program": "our DFT code", "energy_above_hull_meV_per_atom": 3, "magnetic_order": "none"}, "notes_on_the_results": {"notes": ["Aligned by the mean electrostatic potential, HSE06's valence-band top lies 0.20 eV below r²SCAN's, and its conduction-band bottom 0.22 eV above r²SCAN's, whose gap is 1.63 eV with the supercell's settings. Unless it is said below, a deep level stays put while those edges move, so its depth changes by that edge's shift.", "The defect is neutral at every Fermi level, with no level in the gap.", "At a charge of 0, it has 4 Ga at 2.39 Å, where As had 4 Ga at 2.45 Å.", "These energies put the crystal 3 meV per atom above its competing phases of other formulas, which is within the functional's error, so it is taken as level with them, which narrows the chemical potentials' range or fixes them.", "With the Fermi level at the valence-band top, the formation energy is 2.50 eV at a charge of +2. By these runs that charge is never stable, and in a larger cell the defect may not keep it.", "When neutral it costs about nothing, so it mixes freely with the host.", "The remaining notes are on the crystal's structure and ground state.", "An estimate puts this formula's other structure higher. It rests on a stored DFT result in our DFT code's r²SCAN+rVV10, shifted by a fit to the scale of our DFT code's r²SCAN. Only the shift depends on a structure that a learned potential relaxed."], "on_the_method": {"known_error": "This sort of defect wasn't checked systematically, but donors' levels deeper than 0.1 eV were 0.4 eV from measured ones on average, and anion vacancies' 0.6 eV; formation energies were 0.5 eV off for Schottky and Frenkel pairs, nearly all in halides, and a like calculation of neutral oxygen vacancies was 0.8 eV off."}}, "run_times": {"this_property": ["Our DFT code, r²SCAN single point (8 atoms, 75 k-points): 8 s on 4 vCPUs (Intel Xeon).", "Our DFT code, HSE06 single point with band energies (8 atoms, 75 k-points, bands at 3 k-points): 26 s on 16 vCPUs (AMD EPYC).", "Our DFT code, r²SCAN single point with band energies (8 atoms, 147 k-points, bands at 4 k-points): 10 s on 4 vCPUs (Intel Xeon).", "Our DFT code, r²SCAN DFPT Γ-point phonons, permittivity and Born charges with their ground state (8 atoms, 5×5×5 k-mesh, 8×8×8 k-mesh for the density and further k-points of its own for the field's response): 42 s on 16 vCPUs (AMD EPYC).", "pydefect, finite-size charge corrections, 14 runs: 2 to 5 s each on 4 vCPUs, summing to 43 s.", "Its runs, timed or not, include those on the perfect crystal, and any on an element, but not those behind its hull of competing phases."]}}